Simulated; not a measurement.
{"property": "core-level binding energies and their shifts (XPS)", "surface": "Ru(0001), with a quarter layer of O in hcp hollows (2×2)", "species": "MoO2Cl2 (dichlorodioxomolybdenum), after a reaction on the surface. It is split into ClMoO2 (bonded to the surface's O and Ru) and Cl (bonded to the surface's Ru). Within the adsorbate 1 Mo–Cl bond opened. Within the slab 1 Ru–O bond opened.", "structure_from": "r²SCAN+rVV10 in our DFT code relaxed it, after a search with a learned potential. That search was for the whole adsorbate and met this product on the way, so other products may lie lower, and the barrier to it wasn't calculated. In that functional it lies at -2.73 eV from the clean slab and the free adsorbate.", "series": ["Core levels of the products of the adsorption of compounds of Mo on Ru(0001), with a quarter layer of O in hcp hollows (2×2), changing the ligands", "Core levels of the products of the adsorption of MoO2Cl2 on metals with adsorbed O, changing the metal, with its usual cover of O", "Core levels of the products of the adsorption of MoO2Cl2 on the metals, nitrides and oxides that meet in selective deposition, changing the surface", "Core levels of the products of the adsorption of MoO2Cl2 on Ru(0001), changing how the surface is ended"], "slab": "The slab was cut from the bulk crystal, with 4 atomic layers. The lowest 2 are held at the bulk's places. Here its cell has 64 Ru, 6 O, Mo and 2 Cl in all, on 1.01 nm², which makes 0.99 of the added species per nm².", "definition": "A binding energy is the energy that takes one electron out of that atom's core shell, with the other electrons relaxed and the nuclei held, as in the main line of an X-ray photoelectron spectrum (XPS). It counts from the Fermi level. For a shift from a gas, the clean face's work function is added. A shift is this line less the other, so that a positive one is a higher binding energy. Its initial-state part is the change in the depth of the shell's Kohn–Sham level without a hole, and its final-state part is the rest, which is negative where the hole is better screened. Satellites, multiplets and vibrations are left out.", "method": "Plane-wave PAW DFT in VASP 6.6.1, in r²SCAN, RPBE and PBEsol, all on that one structure, with a cutoff of 450 eV, real-space projectors, Gaussian smearing of 0.15 eV, a shifted 3×3 mesh, and the Coulomb kernel cut off across the vacuum. The PAW files are Ru, O, Mo_sv and Cl_GW. Each energy is the difference of two self-consistent total energies, with and without the hole (ΔSCF). The hole is spherical and has no spin, and the rest of the core is frozen. The runs have no spin. The electron goes to the Fermi level. Our own classical correction, for a charge and its mirror image with the calculated dipole, takes out the repulsion of the hole's periodic images. Charges are Bader's, from critic2, and count the hole's own. They're only a rough guide to a shift, since a hole makes its atom's basin swell, and the border between two atoms of one element moves easily. So a species' gain of Bader electrons overstates what the hole draws from the slab, most of all where its atom is bonded to the surface. A bond here is a distance within about 0.4 Å of the sum of two covalent radii.", "scale": "The calculation gives only differences, so each functional is made to match one measured line of each element, which no shift depends on: Mo 3d5/2 at 227.9 eV from the Fermi level in molybdenum (as given by the X-Ray Data Booklet); Cl 2p3/2 at 207.39 eV in HCl gas (as given by Beach, 1985); O 1s at 539.9 eV in H2O gas (as given by Ozaki et al., 2016); Ru 3d5/2 at 280 eV from the Fermi level in ruthenium (as given by the X-Ray Data Booklet).", "known_errors": "Our lab check was on faces of metals, clean and with atoms or small molecules. r²SCAN missed 19 measured shifts of the substrate's own top atoms by 0.07 eV on average, or 20% of their mean size (RPBE by 0.06 eV and PBEsol by 0.06 eV), and by 0.1 at most, and had the right sign in 15 of the 15 of 0.2 eV or more. It missed 34 binding energies by 0.20 eV on average, or 0.05% (RPBE by 0.26 eV and PBEsol by 0.27 eV), and by 0.7 at most. In a change of those from one species or surface to another it missed by 0.29 eV, or 23% of the changes' mean size. That met our own marks. It had no case like this one, with such a species on this sort of substrate, so these values' errors may be larger. A transition metal's own line in a compound is less sure: r²SCAN missed 6 measured shifts of Ti, Cr, Fe and Co between gases by 0.45 eV on average, or 18% (HSE06 by 0.30 eV). The scale of Mo is set in a metallic crystal, and carries over to other materials less well. On such scales r²SCAN's binding energies of gases were off from measurements by -0.1 to +0.1 eV for Sn, -1.2 to -0.3 eV for Ti, -1.1 to -0.3 eV for Cr, +0.3 to +0.4 eV for Fe and +0.2 to +0.9 eV for Co (at most 0.3%), and no other element was tested. A distance between such a line and another element's has that error too, and shifts between like compounds should be surer. On the molecules by which we chose the PAW files, r²SCAN's shifts differed on average from those of all-electron PySCF, whose whole core relaxes, by 0.17 eV for Mo (3%; 4 molecules; 0.04 eV in the final-state part alone), 0.09 eV for Cl (3%; 7 molecules; 0.03 eV in the final-state part alone), 0.03 eV for O (2%; 8 molecules; 0.05 eV in the final-state part alone) and 0.34 eV for Ru (5%; 3 molecules; 0.07 eV in the final-state part alone). In tests on Al, Cu or Ru, a line moved by 0.02 eV on average and 0.07 at most with the holes twice as far apart, at the same coverage (6 holes, in PBEsol); by 0.01 eV on average and 0.02 at most with a finer k-mesh (6 holes, in PBEsol); by 0.04 eV on average and 0.14 at most with a cutoff of 600 eV and exact projectors (6 holes, in r²SCAN). At the top of a tall species the holes' distance moved one by 0.11 eV. No thicker slab of a metal was tested. No shift of a surface species from a free molecule was checked against measurements, and such a one also has the error of the face's vacuum level. The lines are for this coverage, and include the field of the species in the other cells. In three PBEsol tests outside metals, a quarter of the coverage moved a line by 0.14 to 0.37 eV, or 14 to 27% of the species' change to the vacuum level. A line also depends on its structure: bonds 0.02 Å shorter moved one molecule's Hf 4f by 0.22 eV.", "substrate": {"about": "Its own lines are of a hole in a supercell of 96 atoms of the bulk crystal, at the slab's calculated lattice. The scales' crystals have lattices of their own, so even a pure metal's line can differ a little from the one that sets its scale.", "binding_energy_eV": {"Ru 3d5/2": {"r²SCAN": 279.99, "RPBE": 280.0, "PBEsol": 279.99}}, "clean_face's_work_function_eV": {"r²SCAN": 5.21, "RPBE": 5.02, "PBEsol": 5.3}, "work_function_with_the_species_in_r²SCAN_eV": 5.52}, "lines": [{"line": "Mo 3d5/2", "atom": "Mo1", "which_is": "Mo in ClMoO2, bonded to 2 O and Cl, and to O of the surface", "atoms_like_it_with_itself": 1, "bond_lengths_ang": {"O": [1.75, 1.79], "Cl": [2.27], "surface O": [1.94]}, "height_over_the_clean_face's_outermost_heavy_atom_ang": 1.2, "binding_energy_eV": {"r²SCAN": 229.93, "RPBE": 229.73, "PBEsol": 229.69}, "shifts": [{"from": "free MoO2Cl2's Mo bonded to 2 O and 2 Cl", "eV": {"r²SCAN": -4.48, "RPBE": -4.4, "PBEsol": -4.15}, "initial-state_part_in_r²SCAN_eV": -0.54, "final-state_part_in_r²SCAN_eV": -3.94}], "in_r²SCAN": {"bader_charge_without_and_with_the_hole_e": [2.25, 1.8], "species'_gain_of_bader_electrons_with_the_hole": 1.17, "correction_for_the_hole's_images_already_included_eV": 0.0}}, {"line": "Cl 2p3/2", "atom": "Cl2", "which_is": "Cl, bonded to 2 Ru of the surface", "atoms_like_it_with_itself": 1, "bond_lengths_ang": {"surface Ru": [2.44, 2.44]}, "height_over_the_clean_face's_outermost_heavy_atom_ang": 1.0, "binding_energy_eV": {"r²SCAN": 198.25, "RPBE": 198.33, "PBEsol": 198.4}, "shifts": [{"from": "free MoO2Cl2's Cl bonded to Mo", "eV": {"r²SCAN": -3.08, "RPBE": -3.08, "PBEsol": -2.87}, "initial-state_part_in_r²SCAN_eV": -0.13, "final-state_part_in_r²SCAN_eV": -2.95}], "in_r²SCAN": {"bader_charge_without_and_with_the_hole_e": [-0.44, 0.01], "species'_gain_of_bader_electrons_with_the_hole": 0.64, "correction_for_the_hole's_images_already_included_eV": -0.01}}, {"line": "O 1s", "atom": "O3", "which_is": "O in ClMoO2, bonded to Mo, and to Ru of the surface", "atoms_like_it_with_itself": 2, "bond_lengths_ang": {"Mo": [1.79], "surface Ru": [2.03]}, "height_over_the_clean_face's_outermost_heavy_atom_ang": 0.8, "binding_energy_eV": {"r²SCAN": 529.93, "RPBE": 529.98, "PBEsol": 530.17}, "shifts": [{"from": "free MoO2Cl2's O bonded to Mo", "eV": {"r²SCAN": -3.26, "RPBE": -3.25, "PBEsol": -3.0}, "initial-state_part_in_r²SCAN_eV": -0.34, "final-state_part_in_r²SCAN_eV": -2.92}], "in_r²SCAN": {"bader_charge_without_and_with_the_hole_e": [-0.9, -0.65], "species'_gain_of_bader_electrons_with_the_hole": 0.81, "range_of_the_like_atoms'_initial-state_shifts_from_this_one_eV": [0.0, 0.31], "correction_for_the_hole's_images_already_included_eV": 0.0}}, {"line": "Cl 2p3/2", "atom": "Cl4", "which_is": "Cl in ClMoO2, bonded to Mo", "atoms_like_it_with_itself": 1, "bond_lengths_ang": {"Mo": [2.27]}, "height_over_the_clean_face's_outermost_heavy_atom_ang": 3.4, "binding_energy_eV": {"r²SCAN": 198.33, "RPBE": 198.39, "PBEsol": 198.4}, "shifts": [{"from": "free MoO2Cl2's Cl bonded to Mo", "eV": {"r²SCAN": -3.0, "RPBE": -3.01, "PBEsol": -2.87}, "initial-state_part_in_r²SCAN_eV": -0.68, "final-state_part_in_r²SCAN_eV": -2.32}], "in_r²SCAN": {"bader_charge_without_and_with_the_hole_e": [-0.48, 0.04], "species'_gain_of_bader_electrons_with_the_hole": 0.79, "correction_for_the_hole's_images_already_included_eV": -0.14}}, {"line": "Ru 3d5/2", "atom": "Ru5", "which_is": "surface Ru bonded to 9 Ru, and to O of the species", "atoms_like_it_with_itself": 2, "bond_lengths_ang": {"Ru": "2.56 to 2.78", "species O": [2.13]}, "height_over_the_clean_face's_outermost_heavy_atom_ang": -1.2, "binding_energy_eV": {"r²SCAN": 279.92, "RPBE": 279.93, "PBEsol": 279.94}, "shifts": [{"from": "the substrate's own line", "eV": {"r²SCAN": -0.08, "RPBE": -0.07, "PBEsol": -0.05}, "initial-state_part_in_r²SCAN_eV": -0.07, "final-state_part_in_r²SCAN_eV": -0.01}], "in_r²SCAN": {"bader_charge_without_and_with_the_hole_e": [0.14, -0.16], "correction_for_the_hole's_images_already_included_eV": 0.0}}, {"line": "O 1s", "atom": "O6", "which_is": "surface O bonded to 2 Ru, and to Mo of the species", "atoms_like_it_with_itself": 1, "bond_lengths_ang": {"Ru": [2.05, 2.2], "species Mo": [1.94]}, "height_over_the_clean_face's_outermost_heavy_atom_ang": 0.4, "binding_energy_eV": {"r²SCAN": 530.21, "RPBE": 530.27, "PBEsol": 530.5}, "in_r²SCAN": {"bader_charge_without_and_with_the_hole_e": [-0.97, -0.7], "correction_for_the_hole's_images_already_included_eV": 0.0}}, {"line": "Ru 3d5/2", "atom": "Ru7", "which_is": "surface Ru bonded to O and 9 Ru, and to Cl of the species", "atoms_like_it_with_itself": 2, "bond_lengths_ang": {"O": [2.02], "Ru": "2.58 to 2.84", "species Cl": [2.44]}, "height_over_the_clean_face's_outermost_heavy_atom_ang": -1.1, "binding_energy_eV": {"r²SCAN": 280.14, "RPBE": 280.14, "PBEsol": 280.15}, "shifts": [{"from": "the substrate's own line", "eV": {"r²SCAN": 0.15, "RPBE": 0.14, "PBEsol": 0.16}, "initial-state_part_in_r²SCAN_eV": 0.19, "final-state_part_in_r²SCAN_eV": -0.04}], "in_r²SCAN": {"bader_charge_without_and_with_the_hole_e": [0.34, 0.01], "correction_for_the_hole's_images_already_included_eV": 0.0}}], "agreement_of_the_functionals": {"shifts_whose_sign_they_agree_on": 5, "shifts_whose_sign_they_disagree_on": 0, "other_shifts_within_0.1_eV_of_zero_in_one_or_more": 1, "their_mean_span": "0.16 eV, or 7% of the shifts' mean size"}, "clean_face's_top_atoms'_binding_energies_in_r²SCAN_eV": ["O bonded to 3 Ru, 0.0 Å deep: 530.12", "Ru bonded to O and 9 Ru, 1.1 Å deep: 280.10", "Ru bonded to 9 Ru, 1.2 Å deep: 279.49", "Ru bonded to 12 Ru, 3.2 Å deep: 280.20"], "structure": {"about": "In Å, with z along the outward normal. The atoms with lines are numbered, and the rest of the species and the slab's nearest atoms follow.", "cell_ang": [[10.788, 0.0, 0.0], [-5.394, 9.343, 0.0], [0.0, 0.0, 21.0]], "atoms": ["Mo1 0.00 0.00 0.00", "Cl2 -0.83 3.16 -0.25", "O3 1.55 0.81 -0.39", "Cl4 -0.50 0.44 2.17", "Ru5 0.56 -1.57 -2.37", "O6 -1.78 -0.06 -0.76", "Ru7 -2.12 3.15 -2.31", "O 0.44 -1.68 -0.25", "O -3.61 3.98 -1.22", "Ru 1.84 0.82 -2.40", "Ru -0.88 0.80 -2.39", "Ru -2.22 -1.49 -2.37", "Ru 0.46 3.16 -2.32", "Ru 1.88 -3.77 -2.38", "Ru -3.50 0.81 -2.44", "Ru 0.54 -3.07 -4.46", "Ru -0.82 3.91 -4.42", "Ru 1.88 -0.74 -4.45", "Ru 3.16 -1.56 -2.36", "Ru -0.81 -0.72 -4.45", "Ru -0.83 -3.81 -2.44", "Ru -2.17 1.63 -4.48", "Ru -3.51 3.95 -4.47", "Ru -0.82 5.52 -2.43", "Ru -4.97 3.13 -2.35", "O -8.83 3.99 -1.24", "O 4.56 -0.74 -1.21", "Ru -7.47 3.12 -2.35", "Ru -6.22 0.92 -2.34"]}, "run_times": ["the ground state of a slab in VASP, in PBEsol and then RPBE and then r²SCAN (73 atoms): 1,633 s on 16 vCPUs (AMD EPYC).", "a core hole of a slab in VASP, in PBEsol and then RPBE and then r²SCAN, 7 runs (73 atoms): 1,269 to 3,213 s each on 16 vCPUs (AMD EPYC, Intel Xeon)."]}